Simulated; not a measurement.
{"formula": "Ag2ZnSnTe4", "space_group": "I-4", "property": "point defect", "of": {"defect": "Al on Sn's site"}, "method": {"name": "r²SCAN+rVV10 supercell at one k-point, searched from several starting structures in PBEsol, corrected for its size, and set against HSE06's band edges", "program": "VASP 6.6.1, with our DFT code for the band edges and the permittivity, and pydefect 0.10.1 for the correction", "known_error": "Twenty-four acceptors' levels were 0.26 eV from measured ones on average, and mostly too deep; formation energies were 0.5 eV off for Schottky and Frenkel pairs, nearly all in halides, and a like calculation of neutral oxygen vacancies was 0.8 eV off."}, "notes": ["Charges from +1 to −1 were calculated, in a supercell of 48 atoms whose images lie 11.8 Å apart. There, at one mean-value k-point, away from Γ, VASP relaxed eight defect structures with PBEsol, and then, with r²SCAN+rVV10, the best at each charge that the defect held. A relaxation stops, often at its first step in the second functional, once it is predicted to gain under 4 meV more in the first or 8 meV in the second, and that gain is counted. One that runs out of steps may have up to 50 meV left. The size correction (after Kumagai and Oba) uses a static permittivity of 11.2 to 11.9 by axis, from our DFT code's perturbation theory with r²SCAN. That functional gives this crystal a direct gap of only 0.45 eV, so the permittivity is a rough one, from a coarse k-mesh that avoids the points of high symmetry.", "Only the nearest neighbours are listed, so longer bonds may be left out.", "The remaining notes are on the crystal's structure and ground state.", "The ground state's two gaps alone don't show whether spin–orbit coupling has inverted the bands.", "r²SCAN+rVV10 puts Cu's and Ag's filled d levels too high, so such a compound's gap is typically 0.6 to 1.1 eV too narrow, and can close.", "With spin–orbit coupling a gap in r²SCAN+rVV10 is usually too narrow, unless the bands are inverted, so it needn't be nearer the real one than the gap without."], "values": {"host_band_gap_eV": 0.88, "stable_charges": [0, -1], "transition_levels": [{"charges": "0/-1", "above_valence_band_eV": 0.04, "below_conduction_band_eV": 0.84, "kind": "shallow acceptor"}], "formation_energy_with_fermi_level_at_valence_band_top_eV": {"0": 0.41, "-1": 0.46}, "formation_energy_with_fermi_level_in_mid_gap_eV": 0.02, "growth_for_these_energies": {"favours_the_defect": "most", "chemical_potentials_from_elements_at_0_K_eV": {"Al": -1.47, "Sn": -0.71}, "in_equilibrium_with": ["the phases into which the crystal would decompose, in its place", "solid AgSnTe₂ (structure by analogy)", "solid AgAlTe₂ from the Materials Project"]}}, "structure": {"cell": {"a": 6.388, "c": 12.38}, "sites": [["Ag", "2a", 0, 0, 0], ["Ag", "2c", 0, 0.5, 0.25], ["Zn", "2b", 0, 0, 0.5], ["Sn", "2d", 0, 0.5, 0.75], ["Te", "8g", 0.241, 0.2419, 0.3806]], "relaxed_in": "r²SCAN+rVV10", "starting_structure": "a calculated one, made by putting other elements into a structure from the Materials Project or the Crystallography Open Database and relaxing it with the learned potential PET-OMat"}, "ground_state": {"method": "r²SCAN+rVV10", "program": "our DFT code", "energy_above_hull_meV_per_atom": 18, "magnetic_order": "none"}, "notes_on_the_results": {"notes": ["Aligned by the mean electrostatic potential, HSE06's valence-band top lies 0.27 eV below r²SCAN+rVV10's, and its conduction-band bottom 0.19 eV above r²SCAN+rVV10's, whose gap is 0.42 eV with the supercell's settings. These values leave out spin–orbit coupling, which narrows the ground state's gap by 0.18 eV. Unless it is said below, a deep level stays put while those edges move, so its depth changes by that edge's shift.", "The level (0/−1) is shallow: no deeper state of its hole was found by a search that began in PBEsol, and a hydrogen-like model with a calculated band mass of 0.41 free-electron masses binds it by roughly 0.043 eV.", "At a charge of −1, it has 4 Te at 2.63 Å, where Sn had 4 Te at 2.78 Å.", "These energies put the crystal 18 meV per atom above its competing phases of other formulas, which is within the functional's error, so it is taken as level with them, which narrows the chemical potentials' range or fixes them.", "With the Fermi level less than 0.42 eV below the conduction-band bottom its energy is below zero, so it would form until it had pushed the Fermi level back."]}, "run_times": {"this_property": ["Our DFT code, r²SCAN single point, 2 runs (8 atoms): 10 s (36 k-points) and 22 s (144 k-points) on 4 vCPUs.", "Our DFT code, r²SCAN single point with band energies, 2 runs (8 atoms, 5×5×5 k-mesh): 15 s (bands at 3 k-points) and 41 s (bands at 80 k-points) on 4 vCPUs.", "Our DFT code, HSE06 single point with band energies (8 atoms, 75 k-points, bands at 1 k-point): 80 s on 16 vCPUs (AMD EPYC).", "Our DFT code, HSE06 single point (8 atoms, 75 k-points): 65 s on 16 vCPUs (AMD EPYC).", "Our DFT code, r²SCAN single point with band energies (8 atoms, 75 k-points, bands at 4 k-points): 7 s on 4 vCPUs (Intel Xeon 6975P-C).", "Our DFT code, r²SCAN DFPT permittivity and Born charges with their ground state (8 atoms, 32 k-points): 1.8 min on 16 vCPUs (AMD EPYC).", "Our DFT code, r²SCAN DFPT Γ-point phonons with their ground state (8 atoms, 32 k-points): 62 min on 4 vCPUs (Intel Xeon Platinum 8488C).", "pydefect, finite-size charge corrections, 7 runs: 3 s each on 4 vCPUs (AMD EPYC), summing to 21 s.", "Its runs, timed or not, include those on the perfect crystal, and any on an element, but not those behind its hull of competing phases."]}}